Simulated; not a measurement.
{"formula": "BaRhIn", "space_group": "Pnma", "property": "Bader charges", "method": {"name": "r²SCAN, with Bader's analysis of the density", "program": "our DFT code", "known_error": "In our tests on over 100 crystals, our DFT code's and VASP's mean charges of an element differed by 0.01 e in the median, and by about 0.3 e at most, in perchlorates, where our DFT code's match a calculation with all the electrons."}, "notes": ["A Bader charge is not an oxidation state: in a salt it's usually smaller, and in an alloy it also counts how the atoms share the space.", "Our own script averages the atoms' charges, and gives any maximum of the density on a bond between two like atoms of a non-metal or metalloid to those atoms.", "Electrons between the atoms, as in an electride, count as an atom's unless the density has a maximum there."], "values": {"mean_charges_e": {"Ba": 1.11, "Rh": -1.17, "In": 0.06}, "mean_basin_volumes_Å3": {"Ba": 26.2, "Rh": 27.1, "In": 24.1}}, "structure": {"cell": {"a": 7.901, "b": 4.508, "c": 8.695}, "sites": [["Ba", "4c", 0.0269, 0.25, 0.1747], ["Rh", "4c", 0.294, 0.25, 0.8728], ["In", "4c", 0.1397, 0.25, 0.5618]], "relaxed_in": "r²SCAN", "starting_structure": "a calculated one from the Alexandria database"}, "ground_state": {"method": "r²SCAN", "program": "our DFT code", "energy_above_hull_meV_per_atom": 30, "magnetic_order": "none"}, "notes_on_the_results": {"notes": ["The remaining notes are on the crystal's structure and ground state.", "The crystal lies 30 meV per atom above another structure of this formula, one from Alexandria in space group P2_1/c."]}, "run_times": {"this_property": ["Our DFT code, r²SCAN single point with Bader charges (12 atoms, 320 k-points): 8 s on 16 vCPUs (AMD EPYC)."]}}